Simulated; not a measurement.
{"property": "capture of carriers at a defect's level", "host": "wurtzite GaN", "formula": "GaN", "space_group": "P6_3mc", "defect": "Sr on a site of Ga", "symbol": "Sr_Ga", "level": "(0/-1)", "series": ["Capture at the levels of Sr_Ga in wurtzite GaN", "Capture at the (0/-1) level of Sr_Ga in wurtzite GaN, alone and with a neighbouring defect", "Capture at the (0/-1) level of defects on a site of Ga in wurtzite GaN", "Capture at the (0/-1) level of Sr on a cation's site, in several hosts"], "method": "Every value is calculated by DFT, and not measured, in our plane-wave PAW DFT code. Each is under its method's name: the screened hybrid HSE06; DD-r²SCAN, which is r²SCAN with a share of 1/ε∞ = 0.184 of unscreened exact exchange; the middle-range hybrid HISS; or plain r²SCAN, whose gap is too narrow. The cell has 156 sites, on r²SCAN's lattice, with one mean-value k-point and smooth cutoffs centred on 480 eV (HSE06 and HISS) and 510 eV (DD-r²SCAN and r²SCAN). Each charge's start came from a search of many sites, shapes and spins in r²SCAN and HSE06. HSE06 relaxed those starts. To find two states that a downhill path joins, one charge's structure is then given the other charge and relaxed. Each method relaxed both states at those spins, and followed each along the line through the minima, with closed shells kept unpolarised. Lower electronic states were searched for at both minima's structures, and not at the other points. The points take a looser SCF tolerance than the default, which moved a test's energy by under 0.2 meV. Where the carrier leaves its orbital on the defect, the difference of the two curves is extended as a straight line. Levels have Kumagai and Oba's correction (Phys. Rev. B 89, 195205), and count from that method's own band edges. The ions beyond the cell are added, as a second vibration that a point charge displaces, to the relaxation energies, Huang–Rhys factors, light, barriers and cross-sections. Cross-sections follow Alkauskas, Yan and Van de Walle (Phys. Rev. B 90, 075202), on each method's anharmonic curves. All take HSE06's electron–phonon coupling with the bands within 26 meV of the edge, uncorrected for the cell's charge, and a point charge's Sommerfeld factor at HSE06's harmonic mean mass. That analysis is by our own code. There is no spin–orbit coupling, dispersion term, vibrational entropy or narrowing of the gap by vibrations.", "lab_check": {"result": "This kind missed most of the marks that were set before it was compared with measurements. Only its levels passed. The figures are HSE06's, mostly for Si, Ge and GaN, and no gate oxide or silicon nitride was checked.", "levels": "Passed in HSE06 and DD-r²SCAN, and missed in the other two. 55 of 57 were found, and missed by 0.13 eV on average (10% of the gap), and by up to 0.67. DD-r²SCAN's missed by 0.13, HISS's by 0.18 and r²SCAN's by 0.28. Differences within a host missed by 0.14 eV, which is 90% of their mean size, though those over 0.2 eV had the right sign in 93% of pairs. The only three in oxides (Ga₂O₃ and ZnO) were all about 0.4 eV too shallow (34 to 71% of their depth). HSE06's gaps of GaN and AlN are 8% too narrow, and the other hybrids' 5 to 16% too wide. Oxides' gaps may be further off.", "relaxation_energies": "Missed. 20 were too large by 0.17 eV on average (53% of the measured mean), as an offset and not a factor, and the other hybrids' were larger still. In GaN about 0.07 eV of that comes from how the measured ones are defined. Changes within a host were good to 28%, and those over 0.1 eV had the right sign in 96% of pairs. Ten phonon energies were 37% too low, largely as they leave out the ions beyond the cell.", "light": "Missed. All 16 energies were too low, by 0.45 eV on average (17%; DD-r²SCAN's missed by 12% and HISS's by 11%) and by up to 1.3 in ZnO, though changes over 0.2 eV within a host all had the right sign. Ten widths in GaN were within 11% on average, but their order was unreliable.", "cross_sections": "Missed badly. 30 of 44 got a value. The 16 that release under three times their relaxation energy were off by a median factor of 10, and by up to 10⁵. The other 14 were off by a median factor of about 6,000, and by up to 10¹⁰ or more, nearly all too low, as were all 7 at attractive centres.", "barriers": "Missed. The cross-sections' own had a value for only 11, which missed by 0.02 eV on average, or as much as their size. Of the 16 classical barriers on the curves, 8 were under 0.1 eV, and the rest were 0.12 to 2.3 eV. So a high barrier or a small cross-section here doesn't show that the real capture is slow."}, "known_error": "A random sample, of 69 levels of 25 defects, was repeated in HSE06 in a cell about twice as large, at one k-point. In gaps over 2 eV the levels moved by 0.3% of the gap on average, the relaxation energies by 1.5% of their mean and the barriers by 5% of theirs. In narrower gaps those were 1.3%, 7% and 27%, the last mostly in a few cases. Cross-sections typically moved under twofold, but at worst by over 10⁵ (in Ge). By the later, fuller set of those repeats, about one in nine distances between the minima, and one in seven Huang–Rhys factors, moved by 10% or more. Searching 26 crossings in all coordinates changed their barriers by about 20% of their mean, and lowered 5 by over 0.1 eV. In a small cell, VASP's HSE06 repeated 172 sums of the two relaxation energies to 0.3% of their mean in the wider gaps, and to 0.5% in the narrower. In one more it ended in another electronic state, and was 55% higher. A barrier that rests on an extended curve is rough. Searching 47 defects again, with three times the random moves, found a state that was over 0.1 eV lower at 5 of their 154 stable charges (3%), all in oxides.", "definitions": "Q is the mass-weighted distance along the straight line from the higher charge's minimum (x = 0) to the lower's (x = 1). A charge's relaxation energy is its energy at the other's structure above its own minimum. Its phonon energy is from the cell's curvature along Q about that minimum, and its Huang–Rhys factor counts the phonons in its relaxation. A barrier on the curves is the least classical energy at which the two states meet, with the carrier at its band's edge. Tunnelling or a crossing off the line can make a real activation energy far lower, and a repulsive centre's field adds to it. Marcus's is (released − λ)²/4λ, for the mean relaxation energy λ, where the two are within twofold. A capture is inverted if it releases more than the final charge's relaxation energy. Light's energies are vertical ones, between the level and that band's edge. They're given where they lie in the gap and both charges keep the carrier on the defect, and don't show that it glows. A width is at half height, for a Gaussian. It takes one vibration along the line for all those in the cell, and so is narrower than they would give wherever soft and stiff ones both take part. A cross-section is for direct capture by many phonons alone, into one final structure, and is the coefficient over √(3kT/m), with the density-of-states mass. It leaves out capture through excited or hydrogen-like states, other vibrations, Auger capture and light, so a real one can be far larger. The carrier is taken to be in its band, though many oxides trap holes by themselves. A host's atom between the sites, with an empty site beside it, has sometimes just swung aside by about 1 Å, with its bonds whole. A small v is a vacancy.", "notes_with_values_in_HSE06_unless_they_name_another_method": ["Some of these results are doubtful; see the notes after them."], "band_gap_eV": {"HSE06": 3.21, "DD-r²SCAN": 3.69, "HISS": 4.06, "r²SCAN": 2.36}, "level_above_valence_band_eV": {"HSE06": 0.76, "DD-r²SCAN": 1.05, "HISS": 1.13, "r²SCAN": 0.36}, "distance_between_the_minima_u½Å": {"HSE06": 2.39, "DD-r²SCAN": 2.39, "HISS": 2.35, "r²SCAN": 2.1}, "longest_move_of_an_atom_Å": {"HSE06": 0.15, "DD-r²SCAN": 0.15, "HISS": 0.13, "r²SCAN": 0.15}, "part_of_each_relaxation_energy_from_ions_beyond_the_cell_eV": 0.14, "states": [{"charge": 0, "net_spin_μB": 1, "structure_in_HSE06": "One Sr lies on a 4-fold site of Ga, with 5 N at 2.31 to 3.05 Å.", "relaxation_energy_eV": {"HSE06": 0.55, "DD-r²SCAN": 0.61, "HISS": 0.72, "r²SCAN": 0.27}, "phonon_energy_meV": {"HSE06": 26, "DD-r²SCAN": 27, "HISS": 29, "r²SCAN": 19}, "Huang_Rhys_factor": {"HSE06": 17.0, "DD-r²SCAN": 19.0, "HISS": 21.0, "r²SCAN": 8.0}}, {"charge": -1, "net_spin_μB": 0, "structure_in_HSE06": "One Sr lies on a 4-fold site of Ga, with 5 N at 2.33 to 3.12 Å.", "relaxation_energy_eV": {"HSE06": 0.66, "DD-r²SCAN": 0.69, "HISS": 0.76, "r²SCAN": 0.46}, "phonon_energy_meV": {"HSE06": 28, "DD-r²SCAN": 29, "HISS": 31, "r²SCAN": 25}, "Huang_Rhys_factor": {"HSE06": 20.0, "DD-r²SCAN": 20.0, "HISS": 21.0, "r²SCAN": 14.0}}], "electron_capture": {"reaction": "Sr_Ga(0) + e⁻ → Sr_Ga(-1)", "centre": "neutral", "energy_released_eV": {"HSE06": 2.46, "DD-r²SCAN": 2.64, "HISS": 2.93, "r²SCAN": 2.0}, "Marcus's_barrier_eV": {"HSE06": 1.43, "DD-r²SCAN": 1.51, "HISS": 1.62, "r²SCAN": 1.84}, "emitted_light_eV": {"HSE06": 1.8, "DD-r²SCAN": 1.95, "HISS": 2.17, "r²SCAN": 1.54}, "its_width_at_0_K_eV": {"HSE06": 0.39, "DD-r²SCAN": 0.4, "HISS": 0.42, "r²SCAN": 0.35}, "absorbed_light_that_frees_the_carrier_eV": {"HSE06": 3.0, "DD-r²SCAN": 3.26, "HISS": 3.64, "r²SCAN": 2.27}, "doubts_on_the_cross_section": "In HSE06 the capture releases over three times its relaxation energy, where one vibration gives far too little, and other routes usually take over.", "direct_multiphonon_cross_section_at_300_K_cm²": {"HSE06": "under 1e-24", "DD-r²SCAN": "under 1e-24", "HISS": "under 1e-24", "r²SCAN": "under 1e-24"}, "in_HSE06": {"coupling_eV_per_u½Å": 0.0041, "coupling_taken_at": "Sr_Ga(0)", "Sommerfeld_factor_at_300_K": 1.0}}, "hole_capture": {"reaction": "Sr_Ga(-1) + h⁺ → Sr_Ga(0)", "centre": "attractive", "energy_released_eV": {"HSE06": 0.76, "DD-r²SCAN": 1.05, "HISS": 1.13, "r²SCAN": 0.36}, "barrier_rests_on_an_extended_curve_in": "HSE06, DD-r²SCAN, HISS and r²SCAN", "barrier_on_the_curves_eV": {"HSE06": 0.02, "HISS": 0.07, "r²SCAN": 0.01}, "Marcus's_barrier_eV": {"HSE06": 0.01, "DD-r²SCAN": 0.06, "HISS": 0.05, "r²SCAN": 0.0}, "emitted_light_eV": {"HSE06": 0.21, "DD-r²SCAN": 0.43, "HISS": 0.41, "r²SCAN": 0.09}, "absorbed_light_that_frees_the_carrier_eV": {"HSE06": 1.42, "DD-r²SCAN": 1.74, "HISS": 1.89, "r²SCAN": 0.82}, "doubts_on_the_cross_section": "A value over 3.2e-14 cm² passes what s-wave scattering allows at 300 K, so it only shows that the capture is very fast.", "direct_multiphonon_cross_section_at_300_K_cm²": {"HSE06": 8.8e-14, "DD-r²SCAN": 1.2e-14, "HISS": 2.3e-14, "r²SCAN": 9.7e-14}, "its_range_among_the_hybrids_in_decades": 0.9, "in_HSE06": {"coupling_eV_per_u½Å": 0.023, "coupling_taken_at": "Sr_Ga(0)", "Sommerfeld_factor_at_300_K": 12.0, "coefficient_at_300_K_cm³_per_s": 8.9e-07, "cross_section_cm²": {"150 K": 1.6e-13, "450 K": 6.1e-14}, "its_activation_energy_near_300_K_eV": -0.02}}, "agreement_between_methods": {"the_level_lies": {"in the gap's lower half": "HSE06, DD-r²SCAN, HISS and r²SCAN"}, "the_lower_barrier_on_the_curves_is": {"the hole's": "HSE06, DD-r²SCAN, HISS and r²SCAN"}, "the_electron's_capture_is": {"inverted": "HSE06, DD-r²SCAN, HISS and r²SCAN"}, "the_hole's_capture_is": {"inverted": "HSE06, DD-r²SCAN, HISS and r²SCAN"}, "range_of_λ_among_the_hybrids_as_percent_of_its_mean": 20}, "atoms_in_HSE06": {"orbital_that_takes_the_carrier": "By Löwdin's projections at x = 0.5 and one k-point, which can make like atoms differ, it has 64% on N3 (mostly p) and 5% on N8 (mostly p), and 5% on the half of the atoms that is furthest from the defect.", "bonds_and_near_distances_that_change_most_Å_from_0_to_-1": ["N3–Ga1 1.984 → 1.884", "N3–Ga2 1.958 → 1.878", "Ga3–N3 1.957 → 1.877", "N5–Sr1 3.049 → 3.125", "N5–Ga1 1.947 → 1.985", "Ga3–N6 1.932 → 1.966"], "columns": "atom | place at x = 0, in Å from the defect's middle | move to x = 1, in Å | moments at x = 0 and 1, in μB | Bader charges likewise", "nearest_atoms": ["Sr1 | 0.00 0.00 0.00 | -0.12 -0.07 0.06 | 0.07 0.00 | 1.46 1.44", "N1 | -1.99 0.99 -0.63 | -0.04 0.04 -0.03 | 0.01 0.00 | -1.73 -1.74", "N2 | -0.13 -2.22 -0.63 | 0.01 -0.06 -0.03 | 0.01 0.00 | -1.73 -1.74", "N3 | 1.92 1.10 -0.70 | -0.12 -0.07 0.04 | 0.68 0.00 | -1.30 -1.74", "N4 | -0.12 -0.08 2.34 | 0.00 0.00 0.07 | 0.00 0.00 | -1.74 -1.74", "N5 | -0.11 -0.07 -3.05 | -0.01 0.00 -0.02 | 0.01 0.00 | -1.69 -1.69", "Ga1 | 1.54 0.88 -2.64 | 0.00 0.00 0.12 | 0.02 0.00 | 1.67 1.68", "Ga2 | 1.53 2.82 0.14 | 0.01 -0.10 -0.04 | 0.02 0.00 | 1.67 1.68", "Ga3 | 3.22 -0.11 0.14 | -0.07 0.06 -0.04 | 0.02 0.00 | 1.67 1.68", "N6 | 3.05 -1.91 -0.53 | 0.01 0.00 0.00 | 0.00 0.00 | -1.69 -1.69", "N7 | 3.12 3.65 -0.54 | 0.00 0.02 0.01 | 0.04 0.00 | -1.67 -1.69", "N8 | 4.73 0.86 -0.54 | 0.02 -0.01 0.01 | 0.05 0.00 | -1.67 -1.69"]}, "curves_in_HSE06": {"columns": "x | Q in u½Å | the cell's energy in eV above its own minimum, of Sr_Ga(0) | of Sr_Ga(-1). Brackets mark a point that the curve leaves out, as one charge's electrons are changing their state there or before it, and a dash one that wasn't obtained.", "points": ["-2.45 | -5.85 | 2.586 | 5.317", "-1.77 | -4.24 | 1.390 | 3.590", "-1.15 | -2.75 | 0.595 | 2.241", "-0.56 | -1.33 | 0.142 | 1.217", "0.00 | 0.00 | 0.000 | 0.516", "0.25 | 0.60 | 0.028 | 0.294", "0.50 | 1.19 | 0.110 | 0.132", "0.75 | 1.79 | 0.242 | 0.033", "1.00 | 2.39 | (0.402) | 0.000", "1.51 | 3.61 | (0.582) | 0.145", "2.04 | 4.87 | – | 0.607", "2.57 | 6.13 | – | 1.405", "3.12 | 7.45 | – | 2.603"]}, "host_crystal": {"primitive_cell_Å": ["3.1839 0.0000 0.0000", "-1.5920 2.7574 0.0000", "0.0000 0.0000 5.1846"], "supercell_matrix": [[3, -1, 1], [-2, -3, 2], [1, -2, -2]], "nearest_image_Å": 12.6, "means_over_directions_in_r²SCAN": {"optical_permittivity": 5.43, "static_permittivity": 9.95, "mean_longitudinal_optical_phonon_meV": 91}, "masses_of_one_band_and_valley_in_HSE06": {"electron": {"density_of_states": 0.2, "harmonic_mean": 0.2}, "hole": {"density_of_states": 1.4, "harmonic_mean": 0.51}}}, "notes_on_the_results": {"notes_with_values_in_HSE06_unless_they_name_another_method": ["In HSE06 the carrier changes its orbital on the defect between the minima. The curves keep to one orbital, so barriers beyond that change are less sure."]}, "run_times": ["HSE06 relaxation and search for lower electronic states in our DFT code, 3 runs (156 atoms): 18 to 27 s each on one H200.", "HSE06 in our DFT code: both charges' relaxations, the points of both curves, and the searches for lower electronic states (156 atoms): 147 s on one H200.", "HSE06 relaxation of the perfect supercell, and band edges in the primitive cell, in our DFT code (156 atoms): 19 s on one H200.", "HSE06 electron–phonon couplings with the band edges in our DFT code (156 atoms): 110 s on one H200.", "DD-r²SCAN in our DFT code: both charges' relaxations, the points of both curves, and the searches for lower electronic states (156 atoms): 211 s on one H200.", "DD-r²SCAN relaxation of the perfect supercell, and band edges in the primitive cell, in our DFT code (156 atoms): 17 s on one H200.", "HISS in our DFT code: both charges' relaxations, the points of both curves, and the searches for lower electronic states (156 atoms): 230 s on one H200.", "HISS relaxation of the perfect supercell, and band edges in the primitive cell, in our DFT code (156 atoms): 28 s on one H200.", "r²SCAN in our DFT code: both charges' relaxations, the points of both curves, and the searches for lower electronic states (156 atoms): 652 s on 32 vCPUs (AMD EPYC).", "r²SCAN relaxation of the perfect supercell, and band edges in the primitive cell, in our DFT code (156 atoms): 12 s on one H200."]}